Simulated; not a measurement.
{"formula": "Sc", "space_group": "P6_3/mmc", "property": "plasma frequency and Fermi velocity", "method": {"name": "r²SCAN", "program": "The DFT code and BoltzTraP2 26.3.1", "known_error": "In our tests on 28 metals, its plasma frequencies missed the measured ones by 13% in the median and were mostly too high, most of all in the magnets Fe and FeSn, at 1.7 and 2.6 times the measured."}, "notes": ["BoltzTraP2 interpolated the bands from 308 irreducible k-points. The sums over the Fermi surface are at 300 K, without spin–orbit coupling. The plasma frequency is Drude's, unscreened. All electrons are taken to have one mean free path λ, which isn't calculated. Correlations that make electrons heavier are left out.", "These are the figures of the magnetic order that is given, and can change much with that order.", "The remaining notes are on the crystal's structure and ground state.", "r²SCAN can give a metal moments that are too large, or that the real one lacks, and can choose the wrong order."], "structure": {"cell": {"a": 3.287, "c": 5.333}, "sites": [["Sc", "2c", "1/3", "2/3", 0.25]], "relaxed_in": "r²SCAN", "starting_structure": "a measured one from the Crystallography Open Database"}, "values": {"plasma_frequency_eV": 3.12, "rms_fermi_velocity_1e5_m_per_s": 3.35, "resistivity_times_mean_free_path_1e-16_ohm_m2": 17.2, "lowest_plasma_frequency_eV": 2.78, "highest_plasma_frequency_eV": 3.7, "resistivity_times_mean_free_path_along_best_axis_1e-16_ohm_m2": 12.1, "resistivity_times_mean_free_path_along_worst_axis_1e-16_ohm_m2": 21.9, "spin_polarisation_of_current_percent": 4}, "ground_state": {"method": "r²SCAN", "program": "dft", "energy_above_hull_meV_per_atom": 0, "magnetic_order": "ferromagnetic"}, "notes_on_the_results": {"notes": ["The plasma frequency is 2.78 eV in the ab plane and 3.70 along c, with a root mean square of 3.12.", "The resistivity times λ is 21.9 × 10⁻¹⁶ Ω m² in the ab plane and 12.1 along c, with a harmonic mean of 17.2.", "The mean plasma frequency is 2.25 eV for the majority spin and 2.16 eV for the minority spin, which add in squares. In these sums the two spins have 0.35 and 0.48 states per eV and atom, with root-mean-square velocities of 3.73 and 3.04 × 10⁵ m/s. With one relaxation time, the current's spin polarisation is 4%, in favour of the majority spin."]}, "run_times": {"this_property": ["r²SCAN single point with band energies, 3 runs (2 atoms, 5,600 k-points, spin-polarised): from 18 s (bands at 120 k-points) to 21 s (bands at 320 k-points) on 4 vCPUs (AMD EPYC), summing to 59 s.", "BoltzTraP2, band interpolation and Boltzmann transport, 2 runs (2 atoms, 7 bands): 4 s (120 irreducible k-points) and 5 s (308 irreducible k-points) on 4 vCPUs (Intel Xeon).", "Together these used 4.5 vCPU-minutes."]}}